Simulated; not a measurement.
{"film": "amorphous InGaZnO₄ of low density (4.75 g/cm³)", "defect": "an oxygen vacancy", "method": "Plane-wave PAW DFT in VASP 6.6.1, with the potentials In_d, Ga_d_GW, Zn, O and H, at 450 eV, in a periodic amorphous cell of about 72 metal atoms, made self-consistent at the one k-point (¼, ¼, ¼). Each run begins with a rough one in PBEsol, which in a charged cell gives a BRMIX warning, as it starts from neutral atoms. Every run is a single point at a structure that r²SCAN relaxed in our DFT code, in a cell that a learned potential had quenched. A defect's structure is a minimum from a search about one site. It needn't be the lowest there, nor its charge the stable one. The cell has one defect for about 100 O, and a uniform background cancels any charge. Its O are matched to the perfect film's by the least movement, which also names any vacant site, and a distance from the defect is from the nearest of that site and its H. r²SCAN and LAK are meta-GGAs, and HSE06 is a screened hybrid. A hyperfine coupling, as ESR or ENDOR sees it, is between the cell's one unpaired electron and a nucleus, with the atoms at rest, scalar relativity and no spin–orbit coupling. It has an isotropic (Fermi contact) part and a dipolar one, and its principal values include both. The core's polarisation is included for O, and left out for the metals. The nuclear g-factors are 5.586 for ¹H, −0.758 for ¹⁷O, 1.231 for ¹¹⁵In, 1.344 for ⁶⁹Ga and 0.350 for ⁶⁷Zn, from PySCF's table. An atom's spin is that within its own sphere, so the atoms' spins add up to less than one, and H's small sphere holds only about 37% of a neutral H atom's. The spread is the share of the atoms over which the spin lies, by the participation ratio of their spins' sizes. The pattern's standard deviation is that in field of all the ESR lines together, resolved splittings included, from the couplings of all the cell's In, Ga and H, taken as those isotopes, over all directions, at a g of 2 and in a much greater field. It isn't one line's width, and where one nucleus gives most of it, ESR may see separate lines. In, Ga and Zn count as bonded to O within 2.65, 2.35 and 2.5 Å, and to H within 2.45, 2.2 and 2.25, and H to O within 1.3.", "film's_making": "The film is modelled by 8 cubic, periodic and stoichiometric cells of 168 atoms, with no surface and no hydrogen of their own. A learned potential cooled each from a melt, at 10 K/ps from 1,900 to 700 K, in a swollen box that it then released, which left it less dense, with wider voids. r²SCAN relaxed the cells to zero pressure, though a cube keeps a shear stress of about 1 GPa, and aged them: it put a vacancy (neutral, and +2) or a proton at each O, or a hydride beside each metal atom, relaxed, undid that and relaxed again, and kept any form that was over 0.04 eV lower with no O–O or metal–metal bond. A wider search can still find lower ones. A sputtered or ALD film isn't made so, and its structure may differ.", "known_errors": "Such a form is almost never the stable one, and many sites have none. Of about 2,100, 99% lay over the mean of the two neighbouring charges in HSE06, and a neutral H atom by 1.7 to 3.2 eV. In eight small radicals in r²SCAN, each element's largest principal values were on average within 3% of those of PySCF with all electrons. In another, whose spin lies in a p orbital of O, r²SCAN's isotropic part there was 50% too large, and HSE06's 4%. At a Zn with spin in its d shell, the core's term that is left out can exceed the isotropic coupling. In six defects' cells in r²SCAN, four k-points moved the largest isotropic coupling by at most 3%, though in three the gap closed, so a larger cell, which wasn't tried, might not hold the electron so. LAK's and HSE06's values are at r²SCAN's structure, and would differ at their own. No second code has repeated a film.", "lab_check": "Against the largest principal values at ten nuclei, of interstitial Zn in ZnSe, H in CaF₂, muonium in MgO and the radicals ZnH, GaO and InO, HSE06's median miss was 5%, with eight within 30%, which passes our bars of 15% and three quarters. r²SCAN's was 5%, and LAK's 6%. But the only Ga and In among them, in GaO and InO, were 46 and 68% too small in HSE06, 30 and 44% in r²SCAN, and 10 and 12% in LAK. We found no measured coupling of a vacancy, or in a film.", "series": "Hyperfine couplings: oxygen vacancies in amorphous InGaZnO₄ of low density (4.75 g/cm³)", "cell": {"name": "cell 3, site 92", "atoms_with_no_defect": "In24 Ga24 Zn24 O96", "side_Å": 13.65, "film's_density_g/cm³": 4.75}, "charge": "+1", "metals_about_the_vacant_site_in_the_perfect_film": "In3", "atoms_within_4_Å_of_the_defect_or_described_below,_by_their_numbers_in_this_cell,_xyz_in_Å": "the vacant site: 0.00 0.00 0.00; In 18: -0.60 1.91 0.37; In 23: -2.12 -0.74 -0.32; O 92: -1.26 -0.99 1.64; In 21: 0.85 -0.58 2.14; O 125: 0.28 1.99 -1.64; O 96: 0.51 1.46 2.14; O 124: -2.29 0.08 -2.23; O 93: 2.72 -1.10 1.47; Ga 32: -1.11 1.40 -2.78; O 97: -1.98 -2.81 -0.26; O 129: -2.31 1.69 1.99; O 147: 0.56 -2.80 2.08; Ga 44: -1.16 -3.19 1.36; Zn 71: -2.27 -0.07 3.00; O 130: 2.96 2.18 0.83; O 128: -0.22 3.76 1.30; Ga 28: 1.49 3.07 -2.67; In 17: -0.92 2.73 3.30", "about_this_form": ["A wider search in r²SCAN has since found a lower form at this site and charge.", "The perfect film here is a lower form of the cell, to which the search for this defect led."], "electrons": "one more than O²⁻, OH⁻, H⁻ and H₂ need", "spin's_spread": {"r²SCAN": 0.047, "LAK": 0.046, "HSE06": 0.041}, "atom_with_the_most_spin_in_its_sphere": {"r²SCAN": "In 18", "LAK": "In 18", "HSE06": "In 18"}, "nuclei,_which_are_any_H_and_the_atoms_with_the_most_spin_or_contact_density": [{"nucleus": "¹¹⁵In of atom 18", "neighbours": "O at 2.10, 2.14, 2.19 and 2.37 Å; nearest metal In at 3.06 Å", "from_the_defect_Å": 2.04, "in_the_perfect_film": "O at 2.06, 2.07, 2.14, 2.15 and 2.23 Å; nearest metal In at 3.03 Å", "moved_from_there_Å": 1.26, "spin_in_s,_p_and_d": {"r²SCAN": "0.123 0.059 0.006", "LAK": "0.129 0.065 0.002", "HSE06": "0.144 0.058 0.008"}, "isotropic_coupling_MHz": {"r²SCAN": 3864, "LAK": 3810, "HSE06": 4124}, "principal_values_MHz": {"r²SCAN": [3802, 3808, 3984], "LAK": [3739, 3750, 3940], "HSE06": [4056, 4063, 4253]}}, {"nucleus": "¹⁷O of atom 124", "neighbours_(and_how_many_O_each_metal_has)": "Ga at 1.85 Å (4 O), In at 2.09 Å (4 O), In at 2.39 Å (6 O)", "from_the_defect_Å": 3.19, "in_the_perfect_film": "Ga at 1.84 Å (4 O), In at 2.13 Å (5 O), In at 2.32 Å (6 O)", "moved_from_there_Å": 0.14, "spin_in_s,_p_and_d": {"r²SCAN": "0.005 0.087 0.000", "LAK": "0.006 0.091 0.000", "HSE06": "0.006 0.085 0.000"}, "isotropic_coupling_MHz": {"r²SCAN": -47.2, "LAK": -51.3, "HSE06": -46.2}, "principal_values_MHz": {"r²SCAN": [-30.3, -30.4, -81.0], "LAK": [-34.9, -35.8, -83.4], "HSE06": [-29.1, -29.4, -80.2]}}, {"nucleus": "¹⁷O of atom 129", "neighbours_(and_how_many_O_each_metal_has)": "Zn at 1.96 Å (3 O), Zn at 2.03 Å (4 O), In at 2.18 Å (6 O), In at 2.37 Å (4 O)", "from_the_defect_Å": 3.49, "in_the_perfect_film": "Zn at 1.91 Å (3 O), Zn at 1.92 Å (3 O), In at 2.07 Å (5 O)", "moved_from_there_Å": 0.39, "spin_in_s,_p_and_d": {"r²SCAN": "0.007 0.070 0.000", "LAK": "0.007 0.073 0.000", "HSE06": "0.008 0.068 0.000"}, "isotropic_coupling_MHz": {"r²SCAN": -62.4, "LAK": -65.7, "HSE06": -65.9}, "principal_values_MHz": {"r²SCAN": [-48.7, -49.0, -89.4], "LAK": [-52.4, -52.9, -91.8], "HSE06": [-52.3, -52.5, -92.9]}}, {"nucleus": "¹¹⁵In of atom 23", "neighbours": "O at 2.07, 2.08, 2.09 and 2.15 Å; nearest metal Ga at 3.12 Å", "from_the_defect_Å": 2.27, "in_the_perfect_film": "O at 2.09, 2.12, 2.13, 2.13 and 2.22 Å; nearest metal Ga at 3.04 Å", "moved_from_there_Å": 0.19, "spin_in_s,_p_and_d": {"r²SCAN": "0.018 0.020 0.011", "LAK": "0.018 0.021 0.011", "HSE06": "0.021 0.020 0.012"}, "isotropic_coupling_MHz": {"r²SCAN": 539, "LAK": 495, "HSE06": 565}, "principal_values_MHz": {"r²SCAN": [510, 516, 590], "LAK": [463, 470, 553], "HSE06": [534, 540, 620]}}, {"nucleus": "⁶⁹Ga of atom 28", "neighbours": "O at 1.80, 1.85, 1.91 and 1.92 Å; nearest metal Zn at 2.81 Å", "from_the_defect_Å": 4.33, "in_the_perfect_film": "O at 1.78, 1.84, 1.85 and 1.90 Å; nearest metal Zn at 2.83 Å", "moved_from_there_Å": 0.27, "spin_in_s,_p_and_d": {"r²SCAN": "0.005 0.008 0.002", "LAK": "0.005 0.008 0.002", "HSE06": "0.005 0.009 0.002"}, "isotropic_coupling_MHz": {"r²SCAN": 91, "LAK": 83, "HSE06": 89}, "principal_values_MHz": {"r²SCAN": [85, 85, 104], "LAK": [76, 77, 96], "HSE06": [82, 82, 101]}}, {"nucleus": "¹¹⁵In of atom 17", "neighbours": "O at 2.09, 2.16, 2.18, 2.22, 2.24 and 2.35 Å; nearest metal Zn at 3.05 Å", "from_the_defect_Å": 4.38, "in_the_perfect_film": "O at 2.07, 2.11, 2.11, 2.19 and 2.32 Å; nearest metal In at 3.15 Å", "moved_from_there_Å": 0.35, "spin_in_s,_p_and_d": {"r²SCAN": "0.001 -0.001 0.000", "LAK": "0.001 -0.001 0.000", "HSE06": "0.001 -0.001 0.000"}, "isotropic_coupling_MHz": {"r²SCAN": 37.0, "LAK": 25.2, "HSE06": 39.4}, "principal_values_MHz": {"r²SCAN": [36.2, 36.9, 37.8], "LAK": [24.4, 25.2, 26.0], "HSE06": [38.6, 39.2, 40.3]}}], "ESR_pattern's_standard_deviation_mT": {"whole": {"r²SCAN": 400.5, "LAK": 394.3, "HSE06": 427.3}, "without_the_nucleus_that_adds_most": {"r²SCAN": 55.8, "LAK": 51.3, "HSE06": 58.4}}, "run_times": ["r²SCAN single point with spin, and hyperfine couplings, in VASP (167 atoms): 2,258 s on 16 vCPUs (Intel Xeon).", "LAK single point with spin, and hyperfine couplings, in VASP (167 atoms): 2,331 s on 16 vCPUs (Intel Xeon).", "HSE06 single point with spin, and hyperfine couplings, in VASP (167 atoms): 4,010 s on 32 vCPUs (AMD EPYC)."]}